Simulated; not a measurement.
{"step": "Mo(NH3)(Cp)* → Mo(Cp)* + NH3*", "abbreviations": {"Cp": "cyclopentadienyl, C5H5"}, "face": "β-Mo₂N(001)", "about": "Part of a network of reactions for the thermal atomic layer deposition of Mo2N on itself. The slab was cut from the crystal at rev-vdW-DF2's lattice (a = 4.244, c = 7.987 Å), and is 10.3 Å thick, with its lowest 67% of atoms held and Mo and N outermost. In rev-vdW-DF2 it had the lowest surface energy of 12 endings with the film's own formula, of 8 low-index faces that aren't polar, each in its smallest cell. In rev-vdW-DF2's tests of this slab with Cl, CO and an adatom, a finer k-mesh than the energies' moved an energy of adsorption by up to 0.03 eV (1.3%), a wider cell (where the site was the same) by 0.01 eV (0.4%), and more held layers by 0.01 eV (0.6%), where the percentages are of those energies' mean size. In rev-vdW-DF2 3.5% of the bulk crystal's phonon modes are imaginary, down to 125i cm⁻¹, so it may distort, though this slab didn't. By that functional's static energies this ending would take up more N wherever the film is stable, so a lone fragment here binds to a face that would probably be partly covered. Vibrations are taken on a rigid slab, so by the reduced mass the stretch of a bond to one of its N, other than H's, can be a quarter or more too low. The film is taken to be this form of the crystal, though it may grow in another, or be amorphous.", "method": "Plane-wave PAW DFT in our DFT code. rev-vdW-DF2 made the structures and vibrations, from starts that learned potentials proposed, and r²SCAN+rVV10, optB88-vdW and RPBE are single points on those structures. optB88-vdW is close kin to rev-vdW-DF2, so their agreement shows little, and RPBE has no dispersion, so it binds large fragments too weakly. A star marks what is adsorbed. Each fragment is alone in its cell on a clean face, where a film that grows is crowded and rough. Energies are electronic, with no zero-point energy unless they say so. The slab is Mo72N36, with its lowest 72 atoms held, in a cell of 1.08 nm² by 27.5 Å, with a dipole correction. Its k-mesh is 2×2 shifted for structures and 3×3 shifted for energies, which are extrapolated from a Gaussian smearing of 0.2 eV. Each energy had a search for lower electronic states. rev-vdW-DF2's also tested for a magnet, and the other methods have spin only where it found one. Wavenumbers are with the slab held still, so by the reduced mass the stretch of a bond to one of its atoms is too low, by up to about half where that atom is much the lighter. Reactants and products are each at their lowest found, and apart, from runs that aren't among those timed here. Atoms count as bonded within 1.22 times the sum of their covalent radii plus 0.1 Å, and hollows of different stacking aren't told apart.", "search": "The learned potential PET-MAD began 18 scans and 40 guesses with the bonds half made, and refined the lowest, which it also tried at 24 other places. Another learned potential climbed from 32 copies of the lowest tops. DFT tried 3 of the lowest paths, and a lower one may exist. Moves between sites and conformers are taken to be faster than the step. One calculator jumped between all these structures, which is the likely cause of any warning on its trajectory's energy.", "known_errors": ["Against 15 barriers of small molecules on Ru, Rh, Ir and NiAl, derived from measurements (three are those of functionals that match molecular beams, one of them RPBE), the mean absolute error was 0.41 eV (46% of the mean size) in rev-vdW-DF2, 0.50 (55%) in r²SCAN+rVV10, 0.35 (39%) in optB88-vdW and 0.16 (18%) in RPBE. On average rev-vdW-DF2 put the 7 from the gas 0.56 eV (77%) too low, the 5 splittings on the surface 0.29 eV (31%) too low and the 3 recombinations 0.28 eV (22%) too high. In rev-vdW-DF2, 29 differences between them of over 0.2 eV (0.87 on average) were 58% off, and 86% had the right sign. So rev-vdW-DF2 missed our pass mark (0.2 eV and 25%, with differences under 50% off and 85% right in sign). RPBE met it. Trends between faces are barely tested. No measured case had a halogen, a precursor or a large ligand, or was on Mo or a silicide.", "In all 26 whole reactions that were checked against tabulated enthalpies (of metal halides, carbonyls and RuO₄), all four methods put the way from the gaseous precursor to the film too far uphill, by a mean 1.6 to 1.9 eV a molecule (47% to 57% of the mean size). Their spread doesn't show this error, and how it's shared among the steps is unknown.", "A random 162 steps were searched again on PET-MAD alone, about three times as hard and from another seed. In rev-vdW-DF2 its top was over 0.1 eV lower (about 14% of a typical barrier) in 24, and that much higher in 11. Only 10 of the lower ones were converged saddles that lead to the products, and those were at most 0.5 eV lower.", "As a test of the program alone, VASP made r²SCAN+rVV10 single points on the same structures for 1099 steps of smaller fragments without spin. Its barriers differed from our DFT code's by a mean 0.004 eV (0.6% of their mean size), and by at most 0.03."], "outcome": "The top is a saddle that was converged on DFT's forces, with a negative curvature along its mode. DFT relaxations from its two sides gave the structures before and after it. Those could stop at 0.05 eV/Å, so either may be a shelf and no true minimum.", "top_above_the_reactants_eV": {"rev-vdW-DF2": 0.09, "r²SCAN+rVV10": 0.04, "optB88-vdW": 0.1, "RPBE": 0.16, "range": "0.12 eV, of values near zero (0.06 eV without RPBE)"}, "reaction_energy_eV": {"rev-vdW-DF2": -0.63, "r²SCAN+rVV10": -0.77, "optB88-vdW": -0.74, "RPBE": -0.98, "range": "0.35 eV, 45% of their mean size (0.14 eV without RPBE)", "signs": "agree"}, "rates": {"about": "By transition-state theory, at kT/h over the highest in free energy of the top and the two sides, with no tunnelling, diffusion or count of equivalent paths. Where two fragments meet, a constant is per site, and is to be multiplied by both coverages. The adsorbate's atoms vibrate harmonically on a rigid slab, with imaginary modes and those under 50 cm⁻¹ raised to that, which understates the entropy of what is loosely bound.", "°C": [200, 300, 400], "forward": {"rev-vdW-DF2_zero_point_change_to_the_top_eV": -0.04, "rev-vdW-DF2_prefactor_over_the_top_at_300_°C_per_s": "1.5e+13", "log10_rate_constant_per_s": {"rev-vdW-DF2": [12.5, 12.7, 12.8], "r²SCAN+rVV10": [13.0, 13.1, 13.1], "optB88-vdW": [12.5, 12.7, 12.8], "RPBE": [11.8, 12.1, 12.3], "range": [1.2, 1.0, 0.8], "range_without_RPBE": [0.5, 0.4, 0.3]}}, "backward": {"rev-vdW-DF2_zero_point_change_to_the_top_eV": -0.1, "rev-vdW-DF2_prefactor_over_the_top_at_300_°C_per_s": "1.2e+12", "log10_rate_constant_per_s": {"rev-vdW-DF2": [5.4, 6.6, 7.4], "r²SCAN+rVV10": [4.4, 5.8, 6.7], "optB88-vdW": [4.2, 5.6, 6.6], "RPBE": [1.0, 3.0, 4.3], "range": [4.4, 3.6, 3.1], "range_without_RPBE": [1.2, 1.0, 0.8]}}}, "in_rev-vdW-DF2": {"apart": {"Mo(NH3)(Cp)*": "Mo to 4 Mo; C to 1 Mo; H to 1 Mo", "Mo(Cp)*": "Mo to 4 Mo and 1 N", "NH3*": "N to 1 Mo"}, "along_the_path": {"before": {"eV_against_the_top_on_the_structures_mesh": -0.05, "parting_Mo1–N12_Å": 2.35, "bonded": "Mo to 4 Mo; C to 1 Mo; H to 1 Mo; N to 1 Mo"}, "top": {"eV_against_the_top_on_the_structures_mesh": 0.0, "parting_Mo1–N12_Å": 2.63, "bonded": "Mo to 4 Mo; C to 1 Mo; N to 1 Mo"}, "after": {"eV_against_the_top_on_the_structures_mesh": -0.09, "parting_Mo1–N12_Å": 3.08, "bonded": "Mo to 5 Mo; N to 1 Mo"}}, "at_the_top": {"bonds_to_the_slab_Å": {"Mo1–Mo(s)": [2.65, 2.72, 2.73, 2.74], "C10–Mo(s)": [2.52], "N12–Mo(s)": [2.34]}, "own_bonds_Å": {"Mo1–C2": 2.3, "Mo1–C4": 2.34, "C2–C4": 1.42, "Mo1–C6": 2.35, "C4–C6": 1.43, "Mo1–C8": 2.31, "C6–C8": 1.42, "Mo1–C10": 2.25, "C2–C10": 1.45, "C8–C10": 1.45, "Mo1–N12": 2.63}, "bader_charge_e": -0.01, "bader_charges_e": {"Mo1": 0.56, "C2": -0.13, "C4": -0.15, "C6": -0.15, "C8": -0.12, "C10": -0.26, "N12": -1.12}, "work_function_eV": {"clean": 4.15, "with_it": 3.35}, "d_band_centre_of_the_bonded_atoms_when_clean_eV": -0.3, "largest_move_of_a_slab_atom_Å": 0.11, "wavenumbers_cm-1": "111i 77i 60 90 100 119 139 147 157 300 308 332 345 468 553 567 591 748 759 786 801 802 843 893 955 971 1023 1038 1081 1137 1215 1307 1340 1377 1389 1526 1539 2768 3048 3112 3126 3144 3149 3322 3405", "structure_Å": "Mo1 0.00 0.00 1.48; C2 -0.19 1.86 2.82; H3 0.33 2.79 2.62; C4 0.24 0.80 3.66; H5 1.18 0.77 4.21; C6 -0.77 -0.21 3.68; H7 -0.73 -1.14 4.24; C8 -1.85 0.21 2.85; H9 -2.78 -0.32 2.67; C10 -1.48 1.49 2.29; H11 -2.20 2.19 1.80; N12 1.78 -1.84 2.06; H13 1.07 -2.37 2.58; H14 2.20 -1.13 2.67; H15 2.54 -2.51 1.81; Mo(s) 1.45 1.50 -0.26; Mo(s) -1.52 -1.46 -0.26; Mo(s) 1.44 -1.45 -0.22; Mo(s) -1.53 1.50 -0.23"}}, "doubts": ["Some of these results are doubtful; see the notes after them."], "notes_on_the_results": {"doubts": ["NH3* had the program's warning on its electronic state: density in vacuum."]}, "run_times": ["a search for a fragment's poses with the learned potential PET-MAD (123 atoms): 834 s on 16 vCPUs (AMD EPYC).", "a search for a step's saddles with the learned potential PET-MAD (123 atoms): 1,220 s on 16 vCPUs (Intel Xeon).", "rev-vdW-DF2 search for a saddle and its ends in our DFT code, with the learned potential PET-MAD choosing the steps, 2 runs (123 atoms): 590 to 855 s each on 16 vCPUs (AMD EPYC).", "rev-vdW-DF2 relaxation of a slab in our DFT code (108 atoms): 56 s on 16 vCPUs (AMD EPYC).", "rev-vdW-DF2 single point on a slab in our DFT code, with a search for lower electronic states, 3 runs (108 to 123 atoms): 31 to 1,487 s each on 16 vCPUs (AMD EPYC, Intel Xeon).", "r²SCAN+rVV10 single point on a slab in our DFT code, with a search for lower electronic states, 2 runs (108 to 123 atoms): 227 to 735 s each on 16 vCPUs (AMD EPYC, Intel Xeon).", "optB88-vdW single point on a slab in our DFT code, with a search for lower electronic states, 2 runs (108 to 123 atoms): 95 to 132 s each on 16 vCPUs (Intel Xeon).", "RPBE single point on a slab in our DFT code, with a search for lower electronic states, 2 runs (108 to 123 atoms): 79 to 122 s each on 16 vCPUs (Intel Xeon).", "searches for saddles and their ends with a learned potential, and not DFT (123 atoms): 32 s on one shared H100.", "rev-vdW-DF2 force constants of an adsorbate by finite differences in our DFT code, 3 runs (123 atoms): 654 to 1,355 s each on 16 vCPUs (AMD EPYC, Intel Xeon)."]}